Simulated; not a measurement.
{"formula": "K3Au3Sb2", "space_group": "R-3m", "property": "point defect", "of": {"defect": "Ba on K's site", "site": ["K", "6c", 0, 0, 0.4204]}, "method": {"name": "HSE06 supercell at one k-point, with the atoms held where r²SCAN+rVV10 left them after a search in PBEsol, and corrected for its size", "program": "VASP 6.6.1, with our DFT code for the band gap and the permittivities, and pydefect 0.10.1 for the correction"}, "notes": ["Charges from +1 to −1 were calculated, in a supercell of 48 atoms whose images lie 11.8 Å apart. There, at one mean-value k-point, away from Γ, VASP relaxed twelve defect structures with PBEsol, and then, with r²SCAN+rVV10, the best at each charge that the defect held. A relaxation stops, often at its first step in the second functional, once it is predicted to gain under 4 meV more in the first or 8 meV in the second, and that gain is counted. One that runs out of steps may have up to 50 meV left. The size correction (after Kumagai and Oba) uses a static permittivity of 14.5 to 17.2 by axis. Of two sites it is on the one that is lowest at a charge of +1, by 0.20 eV in PBEsol. Its other charges were started only there, and on another site its levels may differ.", "Only the nearest neighbours are listed, so longer bonds may be left out.", "A shallow level's depth isn't the hybrid's own, since the model takes its mass and permittivity from the study in r²SCAN.", "The remaining notes are on the crystal's structure and ground state.", "Without spin–orbit coupling, a narrow gap in r²SCAN+rVV10 of a compound of Sb, Te, Hg or Tl can be too wide as well as too narrow.", "With spin–orbit coupling a gap in r²SCAN+rVV10 is usually too narrow, so it needn't be nearer the real one than the gap without."], "caution": "Some of these results are doubtful; see the notes after them.", "structure": {"cell": {"a": 6.154, "c": 21.542}, "sites": [["K", "3a", 0, 0, 0], ["K", "6c", 0, 0, 0.4204], ["Au", "9d", 0.5, 0, 0.5], ["Sb", "6c", 0, 0, 0.2599]], "relaxed_in": "r²SCAN+rVV10", "starting_structure": "a measured one from the Crystallography Open Database"}, "values": {"host_band_gap_eV": 1.39, "stable_charges": [1, 0], "further_charges_may_be_stable": true, "transition_levels": [{"charges": "+1/0", "above_valence_band_eV": 1.38, "below_conduction_band_eV": 0.01, "kind": "shallow donor"}]}, "ground_state": {"method": "r²SCAN+rVV10", "program": "our DFT code", "energy_above_hull_meV_per_atom": 0, "magnetic_order": "none"}, "notes_on_the_results": {"notes": ["VASP then ran HSE06 on two of the defect's structures and on the perfect cell, with the atoms held. Those are the states that were stable in r²SCAN or might become so, and the hybrid hasn't tested any other charge. The valence-band top is the perfect cell's highest level, moved by r²SCAN's step from its k-point to the true top, and the gap of 1.4 eV is HSE06's by our DFT code. These values leave out spin–orbit coupling, which narrows the ground state's gap by 0.31 eV.", "As the Fermi level rises through the gap, the defect's charge goes from +1 to 0. (+1/0) is shallow: no deeper state of its electron was found, and a hydrogen-like model with a calculated band mass of 0.22 free-electron masses binds it by roughly 0.013 eV. No negative state was found to be stable in the gap.", "Counting from the valence-band top, the study from r²SCAN+rVV10's energies, in the same gap, has (+1/0) shallow, about 0.013 eV from the conduction-band bottom by a hydrogen-like model.", "At a charge of +1, it has 4 Sb at 3.41 to 3.56 Å, 6 Au at 3.48 Å and 4 K at 3.60 to 4.15 Å, where K had 4 K at 3.43 to 4.02 Å, 4 Sb at 3.46 to 3.57 Å and 6 Au at 3.52 Å.", "At a charge of −1 the extra electrons spread widely from each of the search's usual starting structures that settled in PBEsol, whose conduction band lies too low. So four distorted starting structures were relaxed again at a k-point where that band lies 0.25 eV higher. None gave a settled structure with those electrons localised in the gap. A DX centre isn't ruled out."], "on_the_method": {"known_error": "Twenty donors' levels were 0.13 eV from measured ones on average, but the eight deeper than 0.1 eV were 0.3 off and the worst 1.2."}}, "run_times": {"this_property": ["Our DFT code, r²SCAN single point, 2 runs (8 atoms): 7 s (50 k-points) and 10 s (196 k-points) on 4 vCPUs (AMD EPYC).", "Our DFT code, r²SCAN single point with band energies, 2 runs (8 atoms, 50 k-points): 9 s (bands at 26 k-points) and 13 s (bands at 48 k-points) on 4 vCPUs (AMD EPYC).", "Our DFT code, HSE06 single point with band energies (8 atoms, 108 k-points, bands at 2 k-points): 86 s on 16 vCPUs (Intel Xeon).", "Our DFT code, r²SCAN single point with band energies (8 atoms, 108 k-points, bands at 4 k-points): 8 s on 4 vCPUs (Intel Xeon).", "Our DFT code, r²SCAN DFPT Γ-point phonons, permittivity and Born charges with their ground state (8 atoms, 108 k-points, 7×7×7 k-mesh for the density and further k-points of its own for the field's response): 2.6 min on 16 vCPUs (Intel Xeon).", "pydefect, finite-size charge corrections, 12 runs: 1 to 3 s each on 4 vCPUs, summing to 24 s.", "Its runs, timed or not, include those on the perfect crystal, and the semilocal search for the defect's structures."]}}